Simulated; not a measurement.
{"step": "SiClN(C(CH3)(NCH(CH3)2))(CH(CH3)2)* → iPr-amd* + SiCl*", "abbreviations": {"iPr-amd": "N,N'-diisopropylacetamidinate, C8H17N2"}, "face": "NiSi(111)", "about": "Part of a network of reactions for the thermal atomic layer deposition of NiSi on itself. The slab was cut from the crystal at rev-vdW-DF2's lattice (a = 5.156, b = 3.364, c = 5.600 Å), and is 8.2 Å thick, with its lowest 57% of atoms held and Ni and Si outermost. In rev-vdW-DF2 it had the lowest surface energy, by only 1 to 3%, of 39 endings of 9 low-index faces that aren't polar, each in its smallest cell, at chemical potentials midway between those of the film's equilibria with its two neighbouring solids. In rev-vdW-DF2's tests of this slab with Cl, CO and an adatom, a finer k-mesh than the energies' moved an energy of adsorption by up to 0.01 eV (0.8%), a wider cell (where the site was the same) by 0.009 eV (0.7%), and more held layers by 0.03 eV (2.3%), where the percentages are of those energies' mean size.", "method": "Plane-wave PAW DFT in our DFT code. rev-vdW-DF2 made the structures and vibrations, from starts that learned potentials proposed, and r²SCAN+rVV10, optB88-vdW and RPBE are single points on those structures. optB88-vdW is close kin to rev-vdW-DF2, so their agreement shows little, and RPBE has no dispersion, so it binds large fragments too weakly. A star marks what is adsorbed. Each fragment is alone in its cell on a clean face, where a film that grows is crowded and rough. Energies are electronic, with no zero-point energy unless they say so. The slab is Ni56Si64, with its lowest 68 atoms held, in a cell of 1.54 nm² by 27.5 Å, with a dipole correction. Its k-mesh is 2×2 shifted for structures and 3×3 shifted for energies, which are extrapolated from a Gaussian smearing of 0.2 eV. Each energy had a search for lower electronic states. rev-vdW-DF2's also tested for a magnet, and the other methods have spin only where it found one. Wavenumbers are with the slab held still, so by the reduced mass the stretch of a bond to one of its atoms is too low, by up to about half where that atom is much the lighter. Reactants and products are each at their lowest found, and apart, from runs that aren't among those timed here. Atoms count as bonded within 1.22 times the sum of their covalent radii plus 0.1 Å, and hollows of different stacking aren't told apart.", "search": "The learned potential PET-MAD began 18 scans and 40 guesses with the bonds half made, and refined the lowest, which it also tried at 24 other places. Another learned potential climbed from 32 copies of the lowest tops. DFT tried 4 of the lowest paths, and a lower one may exist. Moves between sites and conformers are taken to be faster than the step. One calculator jumped between all these structures, which is the likely cause of any warning on its trajectory's energy.", "known_errors": ["Against 15 barriers of small molecules on Ru, Rh, Ir and NiAl, derived from measurements (three are those of functionals that match molecular beams, one of them RPBE), the mean absolute error was 0.41 eV (46% of the mean size) in rev-vdW-DF2, 0.50 (55%) in r²SCAN+rVV10, 0.35 (39%) in optB88-vdW and 0.16 (18%) in RPBE. On average rev-vdW-DF2 put the 7 from the gas 0.56 eV (77%) too low, the 5 splittings on the surface 0.29 eV (31%) too low and the 3 recombinations 0.28 eV (22%) too high. In rev-vdW-DF2, 29 differences between them of over 0.2 eV (0.87 on average) were 58% off, and 86% had the right sign. So rev-vdW-DF2 missed our pass mark (0.2 eV and 25%, with differences under 50% off and 85% right in sign). RPBE met it. Trends between faces are barely tested. No measured case had a halogen, a precursor or a large ligand, or was on Mo or a silicide.", "A random 162 steps were searched again on PET-MAD alone, about three times as hard and from another seed. In rev-vdW-DF2 its top was over 0.1 eV lower (about 14% of a typical barrier) in 24, and that much higher in 11. Only 10 of the lower ones were converged saddles that lead to the products, and those were at most 0.5 eV lower.", "As a test of the program alone, VASP made r²SCAN+rVV10 single points on the same structures for 1099 steps of smaller fragments without spin. Its barriers differed from our DFT code's by a mean 0.004 eV (0.6% of their mean size), and by at most 0.03."], "outcome": "The top is a saddle that was converged on DFT's forces, with a negative curvature along its mode. DFT relaxations from its two sides gave the structures before and after it. Those could stop at 0.05 eV/Å, so either may be a shelf and no true minimum.", "top_above_the_reactants_eV": {"rev-vdW-DF2": 0.89, "r²SCAN+rVV10": 0.92, "optB88-vdW": 0.86, "RPBE": 0.73, "range": "0.19 eV, 22% of their mean size (0.06 eV without RPBE)"}, "reaction_energy_eV": {"rev-vdW-DF2": -0.72, "r²SCAN+rVV10": -0.9, "optB88-vdW": -0.68, "RPBE": -0.76, "range": "0.22 eV, 29% of their mean size (0.22 eV without RPBE)", "signs": "agree"}, "rates": {"about": "By transition-state theory, at kT/h over the highest in free energy of the top and the two sides, with no tunnelling, diffusion or count of equivalent paths. Where two fragments meet, a constant is per site, and is to be multiplied by both coverages. The adsorbate's atoms vibrate harmonically on a rigid slab, with imaginary modes and those under 50 cm⁻¹ raised to that, which understates the entropy of what is loosely bound.", "°C": [200, 300, 400], "forward": {"rev-vdW-DF2_zero_point_change_to_the_top_eV": -0.03, "rev-vdW-DF2_prefactor_over_the_top_at_300_°C_per_s": "6.9e+13", "log10_rate_constant_per_s": {"rev-vdW-DF2": [4.6, 6.3, 7.5], "r²SCAN+rVV10": [4.3, 6.0, 7.3], "optB88-vdW": [5.0, 6.6, 7.7], "RPBE": [6.3, 7.7, 8.7], "range": [2.0, 1.7, 1.4], "range_without_RPBE": [0.7, 0.6, 0.4]}}, "backward": {"rev-vdW-DF2_zero_point_change_to_the_top_eV": -0.01, "rev-vdW-DF2_prefactor_over_the_top_at_300_°C_per_s": "3.6e+13", "log10_rate_constant_per_s": {"rev-vdW-DF2": [-3.6, -0.5, 1.6], "r²SCAN+rVV10": [-5.7, -2.3, 0.1], "optB88-vdW": [-2.8, 0.1, 2.2], "RPBE": [-2.2, 0.6, 2.6], "range": [3.5, 2.9, 2.5], "range_without_RPBE": [2.9, 2.4, 2.1]}}}, "in_rev-vdW-DF2": {"apart": {"SiClN(C(CH3)(NCH(CH3)2))(CH(CH3)2)*": "C to 1 Si; N to 1 Si; Si to 1 Ni and 3 Si", "iPr-amd*": "C to 1 Si; N to 1 Si (×2)", "SiCl*": "Si to 2 Ni and 3 Si"}, "along_the_path": {"before": {"eV_against_the_top_on_the_structures_mesh": -0.18, "parting_N17–Si18_Å": 1.96, "bonded": "N to 1 Si; Si to 1 Ni and 3 Si"}, "top": {"eV_against_the_top_on_the_structures_mesh": 0.0, "parting_N17–Si18_Å": 2.59, "bonded": "N to 1 Si; Si to 1 Ni and 3 Si"}, "after": {"eV_against_the_top_on_the_structures_mesh": -0.14, "parting_N17–Si18_Å": 3.53, "bonded": "N to 1 Si; Si to 1 Ni and 3 Si"}}, "at_the_top": {"bonds_to_the_slab_Å": {"N6–Si(s)": [1.76], "Si18–Si(s)": [2.35, 2.52, 2.55], "Si18–Ni(s)": [2.39]}, "own_bonds_Å": {"C1–C5": 1.52, "C5–N6": 1.43, "N6–C7": 1.51, "C7–C9": 1.53, "C7–C13": 1.53, "C5–N17": 1.29, "Si18–Cl19": 2.12, "N17–C20": 1.49, "C20–C22": 1.52, "C20–C26": 1.54}, "bader_charge_e": -0.66, "bader_charges_e": {"C1": -0.0, "C5": 0.98, "N6": -1.4, "C7": 0.32, "C9": 0.01, "C13": 0.01, "N17": -1.11, "Si18": 0.78, "Cl19": -0.73, "C20": 0.32, "C22": 0.01, "C26": 0.03}, "work_function_eV": {"clean": 4.92, "with_it": 4.1}, "d_band_centre_of_the_bonded_atoms_when_clean_eV": -1.9, "largest_move_of_a_slab_atom_Å": 0.62, "wavenumbers_cm-1": "59i 43 54 62 69 73 89 96 124 136 140 153 167 175 181 214 234 251 259 275 287 304 309 373 403 430 462 478 493 546 572 617 786 836 871 893 902 905 930 932 947 1001 1003 1076 1101 1111 1114 1146 1157 1200 1277 1286 1333 1342 1343 1347 1358 1366 1367 1416 1418 1424 1425 1429 1436 1439 1443 1445 1457 1549 2890 2920 2925 2928 2931 2945 2951 2986 2992 2993 3011 3012 3013 3017 3024 3035 3039", "structure_Å": "C1 0.00 0.00 2.86; H2 -0.08 1.01 2.42; H3 0.96 -0.44 2.55; H4 0.00 0.12 3.95; C5 -1.14 -0.87 2.37; N6 -0.74 -2.11 1.79; C7 -0.48 -3.07 2.93; H8 -0.33 -2.43 3.82; C9 0.79 -3.91 2.78; H10 0.67 -4.70 2.03; H11 0.99 -4.41 3.74; H12 1.66 -3.29 2.51; C13 -1.71 -3.94 3.20; H14 -1.57 -4.53 4.11; H15 -1.88 -4.63 2.36; H16 -2.61 -3.32 3.32; N17 -2.39 -0.60 2.54; Si18 -4.27 -1.45 0.97; Cl19 -5.32 -2.07 2.70; C20 -2.72 0.50 3.48; H21 -1.93 1.26 3.44; C22 -4.04 1.21 3.17; H23 -4.19 1.99 3.93; H24 -4.02 1.69 2.19; H25 -4.89 0.52 3.22; C26 -2.77 -0.12 4.88; H27 -2.98 0.66 5.63; H28 -3.57 -0.88 4.93; H29 -1.82 -0.61 5.15; Si(s) -0.31 -2.37 0.10; Si(s) -6.25 -1.65 -0.63; Ni(s) -4.94 0.39 -0.40; Si(s) -2.63 -0.24 -0.51; Si(s) -3.42 -3.27 -0.25"}}, "notes": ["Whatever has over nine atoms other than H is in a wider cell than the rest. Each energy is taken against its own cell's clean slab."], "doubts": ["Some of these results are doubtful; see the notes after them."], "notes_on_the_results": {"doubts": ["SiClN(C(CH3)(NCH(CH3)2))(CH(CH3)2)* moves an atom of the slab by 1.02 Å, so it doesn't simply lie on the face as that was cut."]}, "run_times": ["a search for a fragment's poses with the learned potential PET-MAD (149 atoms): 1,390 s on 16 vCPUs (AMD EPYC).", "a search for a step's saddles with the learned potential PET-MAD (149 atoms): 2,170 s on 16 vCPUs (AMD EPYC).", "rev-vdW-DF2 search for a saddle and its ends in our DFT code, with the learned potential PET-MAD choosing the steps, 2 runs (149 atoms): 919 to 1,378 s each on 16 vCPUs (AMD EPYC).", "rev-vdW-DF2 relaxation of a slab in our DFT code (120 atoms): 55 s on 16 vCPUs (AMD EPYC).", "rev-vdW-DF2 single point on a slab in our DFT code, with a search for lower electronic states, 3 runs (120 to 149 atoms): 36 to 1,291 s each on 16 vCPUs (AMD EPYC, Intel Xeon).", "r²SCAN+rVV10 single point on a slab in our DFT code, with a search for lower electronic states, 2 runs (120 to 149 atoms): 214 to 251 s each on 16 vCPUs (AMD EPYC).", "optB88-vdW single point on a slab in our DFT code, with a search for lower electronic states, 2 runs (120 to 149 atoms): 69 to 150 s each on 16 vCPUs (AMD EPYC).", "RPBE single point on a slab in our DFT code, with a search for lower electronic states, 2 runs (120 to 149 atoms): 54 to 74 s each on 16 vCPUs (AMD EPYC).", "searches for saddles and their ends with a learned potential, and not DFT (149 atoms): 30 s on one shared H100.", "rev-vdW-DF2 force constants of an adsorbate by finite differences in our DFT code, 5 runs (149 atoms): 890 to 2,079 s each on 16 vCPUs (AMD EPYC, Intel Xeon)."]}